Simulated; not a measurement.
{"formula": "AuSc7S5", "space_group": "Cmcm", "property": "band gap", "method": {"name": "HSE06, without phonons or spin–orbit coupling", "program": "dft", "known_error": "In our tests HSE06 closed several narrow gaps, of up to 0.3 eV, and an optical one of 0.75 eV. A zero can also be false where the real crystal has a lower symmetry."}, "notes": ["The calculation keeps the crystal's symmetry, so it could miss a gap that needs orbitals or charges to order, or atoms to pair."], "values": {"band_gap_eV": 0.0, "band_gap_with_spin_orbit_eV": null}, "structure": {"cell": {"a": 3.657, "b": 12.12, "c": 21.986}, "sites": [["Au", "4c", 0, 0.1993, 0.25], ["Sc", "4c", 0, 0.5241, 0.25], ["Sc", "8f", 0, 0.0901, 0.1102], ["Sc", "8f", 0, 0.1849, 0.6766], ["Sc", "8f", 0, 0.3618, 0.0363], ["S", "4a", 0, 0, 0], ["S", "8f", 0, 0.2752, 0.5716], ["S", "8f", 0, 0.4519, 0.1412]], "relaxed_in": "r²SCAN", "starting_structure": "a calculated one from the Alexandria database"}, "ground_state": {"method": "r²SCAN", "program": "dft", "energy_above_hull_meV_per_atom": 5, "band_gap_eV": 0.0, "band_gap_with_spin_orbit_eV": 0.0, "magnetic_order": "none"}, "notes_on_the_results": {"notes": ["HSE06 with spin–orbit coupling wasn't run, since so plain a metal would have no gap with it either."]}, "run_times": {"this_property": ["HSE06 single point with band energies (26 atoms, 54 k-points, bands at 10 k-points): 1.8 min on 32 vCPUs (Intel Xeon)."]}}